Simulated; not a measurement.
{"formula": "Na2GaAlTe4", "space_group": "I-4", "property": "relaxed structure and formation energy", "method": {"name": "r²SCAN+rVV10", "program": "dft"}, "notes": ["A learned potential took the relaxation's first steps, and DFT finished it. No distortion of lower symmetry was looked for, except any that an order of spins or orbitals brings, so the crystal may be unstable against one.", "The values with spin–orbit coupling rest on a further run, with no atom moved. All the others leave it out.", "The hull is built from a list of measured and predicted phases of these elements, in the same method. Most of those were relaxed by a learned potential and then loosely by DFT, which in a few left the potential's cell as it was.", "A label such as Na1 counts that element's sites, in the structure's order.", "Our list of phases has no other structure of this formula, so none was compared.", "The gap in r²SCAN+rVV10 is typically 20 to 30% too narrow, by our tests.", "With spin–orbit coupling a gap in r²SCAN+rVV10 is usually too narrow, so it needn't be nearer the real one than the gap without."], "structure": {"cell": {"a": 7.18, "c": 10.204}, "sites": [["Na", "2a", 0, 0, 0], ["Na", "2c", 0, 0.5, 0.25], ["Ga", "2b", 0, 0, 0.5], ["Al", "2d", 0, 0.5, 0.75], ["Te", "8g", 0.196, 0.2487, 0.627]], "relaxed_in": "r²SCAN+rVV10", "before_relaxation": {"source": "a calculated one from the Alexandria database", "space_group": "I-4", "cell": {"a": 7.173, "c": 10.826}, "sites": [["Na", "2a", 0, 0, 0], ["Na", "2c", 0, 0.5, 0.25], ["Ga", "2b", 0, 0, 0.5], ["Al", "2d", 0, 0.5, 0.75], ["Te", "8g", 0.1955, 0.25, 0.6268]]}}, "values": {"formation_energy_eV_per_atom": -0.744, "energy_above_hull_meV_per_atom": 15, "cohesive_energy_eV_per_atom": 3.13, "band_gap_eV": 2.07, "gap_is_direct": false, "least_direct_gap_eV": 2.33, "density_g_per_cm3": 4.12, "volume_Å3_per_atom": 32.88, "magnetic_order": "none", "formation_energy_with_spin_orbit_eV_per_atom": -0.737, "band_gap_with_spin_orbit_eV": 1.93, "least_direct_gap_with_spin_orbit_eV": 2.18, "dimensions_of_bonding": 3, "is_polar": false, "nearest_neighbours_Å": {"Al–Te": 2.61, "Ga–Te": 2.62, "Na–Te": 3.09}, "neighbours": {"Na1": "4 Te at 3.11 Å [NaTe₄, with angles of 100 and 131°]", "Na2": "4 Te at 3.09 Å [NaTe₄, with angles of 100 and 132°]", "Ga": "4 Te at 2.62 Å [GaTe₄ tetrahedron, angles 104 to 121°]", "Al": "4 Te at 2.61 Å [AlTe₄ tetrahedron, angles 103 to 122°]", "Te": "1 Al at 2.61 Å, 1 Ga at 2.62 Å (Al–Te–Ga 115°) and 2 Na at 3.09 and 3.11 Å"}, "lowest_mixture_of_other_formulas": [{"formula": "NaGa3Te5", "space_group": "R32", "share_of_atoms": 0.375, "formation_energy_eV_per_atom": -0.561, "structure_is_from": "the Materials Project"}, {"formula": "NaAlTe2", "space_group": "I4/mcm", "share_of_atoms": 0.333, "formation_energy_eV_per_atom": -0.811, "structure_is_from": "the Materials Project"}, {"formula": "Na3AlTe3", "space_group": "P2_1/c", "share_of_atoms": 0.292, "formation_energy_eV_per_atom": -0.956, "structure_is_from": "the Materials Project"}], "energy_above_that_mixture_meV_per_atom": 15}, "notes_on_the_results": {"notes": ["Through its 4 Te, each Na shares corners with 4 Na (Na–Te–Na 91°), 4 Ga and 4 Al. Through its 4 Te, Ga shares corners with 8 Na and 4 Al. Through its 4 Te, Al shares corners with 8 Na and 4 Ga.", "The formation energy is relative to bcc Na, α-Ga, fcc Al and trigonal Te.", "No moments survive from a start with parallel spins.", "The band gap is indirect, from Γ to the zone-boundary point k = (0, 0, 1). The least direct gap lies at Γ. Here k is in the reciprocal axes of the conventional cell."], "on_the_method": {"known_error": "On compounds with a large volume per atom in our tests, it missed measured formation enthalpies by 0.06 eV per atom and volumes by 1.7% on average. Its competing phases and elements may have used any of our builds. Put on one zero, their energies agreed within 0.13 meV per atom in nine of ten, but about one magnetic run in fifty ended in another state."}}, "run_times": {"relaxation_and_ground_state": ["The learned potential PET-MAD, first guess at the structure, which DFT may not use (8 atoms): 9 s on 4 vCPUs (AMD EPYC).", "r²SCAN+rVV10 single point, 3 runs (8 atoms): from 6 s (3×3×3 k-mesh) to 30 s (4×4×4 k-mesh, spin-polarised) on 4 vCPUs (Intel Xeon), summing to 53 s.", "r²SCAN+rVV10 relaxation (8 atoms, 4×4×4 k-mesh, 6 steps): 24 s on 4 vCPUs (Intel Xeon).", "r²SCAN+rVV10 single point with band energies, 2 runs (8 atoms, 4×4×4 k-mesh): 12 s (bands at 6 k-points) and 22 s (bands at 53 k-points) on 4 vCPUs (Intel Xeon).", "r²SCAN+rVV10+SOC single point with band energies, 2 runs (8 atoms, 3×3×3 k-mesh): 7 s (bands at 8 k-points) and 9 s (with a search for the band edges over many further k-points) on 16 vCPUs (Intel Xeon).", "Together these used 12 vCPU-minutes."]}}